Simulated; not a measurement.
{"formula": "Na3MoBr7", "space_group": "Cm", "property": "relaxed structure and formation energy", "method": {"name": "r²SCAN+U+rVV10 (U = 2.7 eV on Mo)", "program": "dft", "known_error": "On oxides and halides with a U in our tests, it missed measured formation enthalpies by 0.03 eV per atom and volumes by 2% on average. Its competing phases and elements may have used any of our builds. Put on one zero, their energies agreed within 0.13 meV per atom in nine of ten, but about one magnetic run in fifty ended in another state."}, "notes": ["A learned potential took the relaxation's first steps, and DFT finished it. No distortion of lower symmetry was looked for, except any that an order of spins or orbitals brings, so the crystal may be unstable against one.", "The hull is built from a list of measured and predicted phases of these elements, in the same method. Most of those were relaxed by a learned potential and then loosely by DFT, which in a few left the potential's cell as it was.", "The energies of the metals with a U, and of O₂, F₂ and Cl₂, each have a shift that is fitted to measured formation enthalpies.", "A label such as Na1 counts that element's sites, in the structure's order.", "The formation energy is relative to bcc Na, Mo's fitted energy and solid Br₂.", "Our list of phases has no other structure of this formula, so none was compared.", "Its gap is called direct or indirect in the zone of the magnetic cell, which is twice as large as the crystal's primitive cell and folds its bands.", "r²SCAN+U+rVV10 can choose the wrong magnetic order, or give one to a crystal that really has none."], "caution": "Some of these results are doubtful; see the notes after them.", "values": {"formation_energy_eV_per_atom": -1.202, "energy_above_hull_meV_per_atom": 105, "band_gap_eV": 0.96, "gap_is_direct": false, "least_direct_gap_eV": 0.97, "density_g_per_cm3": 3.33, "volume_Å3_per_atom": 32.82, "magnetic_order": "antiferromagnetic", "kind_of_order_is_decided_in_this_method": false, "net_moment_μB_per_formula_unit": 0.0, "dimensions_of_bonding": 3, "is_polar": true, "nearest_neighbours_Å": {"Mo–Br": 2.52, "Na–Br": 2.74}, "neighbours": {"Na1": "6 Br at 2.77 to 3.20 Å", "Na2": "5 Br at 2.74 to 2.92 Å", "Mo": "6 Br at 2.52 to 2.65 Å [MoBr₆ octahedron]", "Br1": "3 Na (2 at 2.74 and 1 at 2.77 Å)", "Br2, Br4 and Br5": "1 Mo at 2.52 to 2.59 Å and 2 Na at 2.90 to 3.20 Å", "Br3": "1 Mo at 2.65 Å and 3 Na (2 at 2.89 and 1 at 2.94 Å)"}, "shortest_distances_of_other_pairs_Å": {"Na–Mo": 3.82}, "lowest_mixture_of_other_formulas": [{"formula": "NaBr", "space_group": "Fm-3m", "share_of_atoms": 0.545, "formation_energy_eV_per_atom": -1.8, "structure_is_from": "the Materials Project"}, {"formula": "MoBr3", "space_group": "R-3", "share_of_atoms": 0.364, "formation_energy_eV_per_atom": -0.895, "structure_is_by_analogy": true}, {"formula": "Br2", "share_of_atoms": 0.091}], "energy_above_that_mixture_meV_per_atom": 105}, "structure": {"cell": {"a": 11.596, "b": 8.887, "c": 7.039, "beta": 95.51}, "sites": [["Na", "2a", 0, 0, 0], ["Na", "4b", 0.173, 0.2717, 0.4829], ["Mo", "2a", 0.67, 0, 0.9873], ["Br", "2a", 0.0731, 0, 0.386], ["Br", "2a", 0.539, 0, 0.2651], ["Br", "2a", 0.8035, 0, 0.7028], ["Br", "4b", 0.0393, 0.3004, 0.8118], ["Br", "4b", 0.2974, 0.296, 0.1422]], "relaxed_in": "r²SCAN+U+rVV10 (U = 2.7 eV on Mo)", "before_relaxation": {"source": "a calculated one from the Alexandria database", "space_group": "Cm", "cell": {"a": 12.318, "b": 9.066, "c": 7.213, "beta": 94.76}, "sites": [["Na", "2a", 0, 0, 0], ["Na", "4b", 0.186, 0.2729, 0.4663], ["Mo", "2a", 0.6856, 0, 0.9725], ["Br", "2a", 0.0986, 0, 0.3647], ["Br", "2a", 0.5622, 0, 0.2431], ["Br", "2a", 0.8113, 0, 0.6928], ["Br", "4b", 0.0652, 0.3006, 0.8073], ["Br", "4b", 0.3081, 0.3013, 0.1248]]}}, "notes_on_the_results": {"notes": ["Through its 6 Br, Na1 shares a face with 1 Mo, and corners with 8 Na (Na–Br–Na 109 to 137°) and 2 Mo. Through its 5 Br, Na2 shares edges with 1 Na and 2 Mo, and corners with 5 Na (Na–Br–Na 109 to 137°). Through its 6 Br, Mo shares a face with 1 Na, edges with 4 Na, and corners with 2 Na.", "The magnetic order is undecided, since the lowest states are too close to rank with confidence. The spins lie 7.0 Å or more apart and hardly couple, so they would be paramagnetic at all but the lowest temperatures.", "The gap depends on the order: in r²SCAN+U+rVV10 and on the same k-points, another state, with a net moment of 2.0 μB per formula unit, has a gap that is 0.11 eV narrower.", "Occupations of the d shells' natural orbitals, out of 1 for each spin, with U = 2.7 eV on Mo: Mo, majority 0.99 × 2, 0.51, 0.44, 0.36 and minority 0.41, 0.38, 0.18, 0.13 × 2.", "The electrons with a U may settle in several states, and this is the lowest that a search found in this cell.", "The gap in r²SCAN+U+rVV10 may be too narrow, but a U on Mo or W can also open a gap in a crystal that is really a metal."]}, "run_times": {"relaxation_and_ground_state": ["The learned potential PET-MAD, first guess at the structure, which DFT may not use (11 atoms): 12 s on 4 vCPUs (AMD EPYC).", "r²SCAN+U+rVV10 single point, 6 runs: from 20 s to 39 s (both of those: 22 atoms, 9 k-points, spin-polarised, light settings) on 4 vCPUs (Intel Xeon), summing to 2.9 min.", "r²SCAN+U+rVV10 single point, 12 runs (spin-polarised): from 10 s (22 atoms, 24 k-points, light settings) to 40 s (11 atoms, 144 k-points) on 16 vCPUs, summing to 4.0 min.", "r²SCAN+U+rVV10 search for the lowest filling of the orbitals, 2 runs (spin-polarised, light settings): 40 s (22 atoms, 4 k-points) and 3.1 min (11 atoms, 9 k-points) on 4 vCPUs (Intel Xeon).", "r²SCAN+U+rVV10 relaxation (11 atoms, 50 k-points, spin-polarised, 8 steps): 42 s on 16 vCPUs (Intel Xeon).", "r²SCAN+U+rVV10 single point with band energies, 2 runs (22 atoms, 72 k-points, spin-polarised): 89 s (bands at 73 k-points) and 2.0 min (bands at 44 k-points) on 16 vCPUs (Intel Xeon).", "Together these used 2.6 vCPU-hours."]}}